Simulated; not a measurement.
{"formula": "La2RhPd2", "space_group": "Amm2", "property": "optical response and colour of a metal", "method": {"name": "r²SCAN", "program": "dft", "known_error": "In our tests on 21 metals, its reflectance near 633 nm missed the measured one by 4 percentage points in the median, but by 19 to 28 in copper, TiN and AuAl₂, and in an earlier test by 38 in VN."}, "notes": ["The spectrum is that of independent particles, without local fields or spin–orbit coupling. The free electrons' damping isn't calculated, but taken as 0.1 eV. The transitions between bands are smeared by 0.1 eV, and their lifetimes, which would smooth peaks and dips, are left out.", "A reflectance is a flat surface's at normal incidence, and the colour is that of its mirror reflection in daylight. They and ε are means over polarisations. The film is free-standing and has that mean ε, and the sunlight is AM1.5G. The sphere is far smaller than the wavelength, and a value for a range is a mean over photon energy. The dip is the lowest clear local minimum from 390 to 750 nm, and its place is only rough.", "r²SCAN misplaces the f levels of La, so the transitions from or to them are unreliable.", "The lowest plasmon is taken as the first energy at which ε₁ rises through zero with an ε₂ under 2, or under 5 if that zero is sharp. The strongest peak of energy loss can lie far higher. Over 8 eV ε₁ often grazes zero, so the plasmon can be many eV wide, and another zero could have counted. Its energy hasn't been tested against measurement."], "structure": {"cell": {"a": 3.875, "b": 3.963, "c": 14.803}, "sites": [["La", "2a", 0, 0, 0], ["La", "2a", 0, 0, 0.2486], ["Rh", "2b", 0.5, 0, 0.4542], ["Pd", "2b", 0.5, 0, 0.6381], ["Pd", "2b", 0.5, 0, 0.8269]], "relaxed_in": "r²SCAN", "starting_structure": "a calculated one from the Alexandria database"}, "values": {"unscreened_plasma_energy_of_free_electrons_eV": 3.74, "least_unscreened_plasma_energy_over_polarisations_eV": 3.28, "polarisation_of_plasmon_and_onset": "along b", "lowest_plasmon_eV": 10.96, "interband_onset_eV": null, "reflectance_percent": {"450 nm": 50, "550 nm": 47, "633 nm": 48, "650 nm": 49}, "permittivity_at_633_nm": {"ε1": 3.1, "ε2": 17}, "dip_in_reflectance": {"wavelength_nm": 570, "reflectance_percent": 47}, "interband_ε2": {"0.5 eV": 41, "0.75 eV": 25, "1 eV": 27, "1.25 eV": 22, "1.5 eV": 21, "2 eV": 17, "3 eV": 16, "5 eV": 8.3}, "colour_CIELAB": {"L*": 74, "a*": 1, "b*": -2, "C*": 2}, "sunlight_absorbed_by_an_opaque_piece_percent": 47, "daylight_through_a_10_nm_film_percent": 26, "width_of_hyperbolic_range_eV": 0.0, "absorption_of_a_small_sphere_in_water_um2_per_um3": {"400 to 700 nm": 14, "700 to 1350 nm": 6.0}, "mean_interband_ε2_from_800_to_2500_nm": 25}, "ground_state": {"method": "r²SCAN", "program": "dft", "energy_above_hull_meV_per_atom": 69, "magnetic_order": "none"}, "notes_on_the_results": {"notes": ["The free electrons' plasma energy is 3.74 eV (3.3 along a, 4.0 along b and 3.9 along c). The plasmon is given for light polarised along b, where the crystal conducts best. That polarisation's ε₁ first rises through zero at 0.70 eV, but with an ε₂ of 33 that is too damped to count as a plasmon. The lowest zero that is sharp, or has little loss, is the plasmon at 10.96 eV.", "For light polarised along b, the ε₂ of the transitions between bands is already over 1 at 0.3 eV, the lowest energy that is looked at, so no onset is given. A clear window, in which it stays under 1 just above the plasmon, is looked for only where the plasmon lies under 5 eV.", "At 633 nm, depending on the polarisation, it reflects 49% along a, 52% along b and 45% along c, a contrast of 7 points.", "The absorption of a small sphere of it in water has no strong, clear peak between 0.5 and 5 eV, but rises to 65 μm² per μm³ by 5 eV. The sphere's plasmon needs ε₁ near −3.5 and a small ε₂.", "From 0.70 eV to 1.79 eV, ε₁ is negative for one polarisation and positive for another, and that is the widest of several such stretches. But to count as hyperbolic it has to be larger in size than ε₂ in both, and no such range is 0.05 eV wide. Within that stretch it comes nearest at 0.84 eV, where ε is 7.0 + 28i along a, 4.6 + 35i along b and −11 + 26i along c."]}, "run_times": {"this_property": ["r²SCAN single point with independent-particle optics (5 atoms, 512 k-points, 256-point k-mesh for the optics, 111 bands, k·p interpolation between the k-points): 98 s on 4 vCPUs (AMD EPYC)."]}}